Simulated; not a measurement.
{"formula": "CaBi4S7", "space_group": "Cm", "property": "band gap", "method": {"name": "HSE06, without phonons or spin–orbit coupling, but for the values that name the coupling", "program": "dft", "known_error": "In our tests on 56 compounds of Tl, Pb or Bi, HSE06 without spin–orbit coupling missed the measured gap by 0.5 eV on average, and was usually too wide."}, "notes": ["The change that spin–orbit coupling makes to the gap is from HSE06 made self-consistent with it.", "The gap with the coupling is the one to compare with measurement.", "In our tests on 16 gaps under 4 eV, HSE06 with the coupling was 0.2 eV narrower than measured on average, and it can be 1 eV narrower in an ionic crystal.", "Coordinates of k are in the reciprocal axes of the conventional cell."], "values": {"band_gap_eV": 1.71, "gap_type": "direct", "valence_top_at": "zone-boundary point k = (1, 0, −0.5)", "conduction_bottom_at": "zone-boundary point k = (1, 0, −0.5)", "least_direct_gap_eV": 1.71, "band_gap_with_spin_orbit_eV": 1.0, "gap_type_with_spin_orbit": "indirect", "least_direct_gap_with_spin_orbit_eV": 1.05}, "structure": {"cell": {"a": 13.419, "b": 3.987, "c": 11.855, "beta": 104.1}, "sites": [["Ca", "2a", 0, 0, 0], ["Bi", "2a", 0.1259, 0, 0.4453], ["Bi", "2a", 0.2505, 0, 0.8616], ["Bi", "2a", 0.425, 0, 0.5844], ["Bi", "2a", 0.767, 0, 0.1867], ["S", "2a", 0.0703, 0, 0.656], ["S", "2a", 0.1399, 0, 0.2152], ["S", "2a", 0.3804, 0, 0.072], ["S", "2a", 0.4801, 0, 0.3836], ["S", "2a", 0.6421, 0, 0.9705], ["S", "2a", 0.7868, 0, 0.4591], ["S", "2a", 0.8569, 0, 0.7868]], "relaxed_in": "r²SCAN+rVV10", "starting_structure": "a calculated one from the Alexandria database"}, "ground_state": {"method": "r²SCAN+rVV10", "program": "dft", "energy_above_hull_meV_per_atom": 24, "band_gap_eV": 1.37, "band_gap_with_spin_orbit_eV": 0.71, "magnetic_order": "none"}, "notes_on_the_results": {"notes": ["The conduction bands are as low at the zone-boundary point k = (1, 0, 0), to within 0.01 eV."]}, "run_times": {"this_property": ["HSE06 single point with band energies, 2 runs (12 atoms): 35 s (25 k-points, bands at 3 k-points) and 41 s (60 k-points, bands at 4 k-points) on 16 vCPUs.", "HSE06+SOC single point with band energies (12 atoms, 25 k-points, bands at 3 k-points): 2.2 min on 16 vCPUs (AMD EPYC).", "Together these used 56 vCPU-minutes."]}}